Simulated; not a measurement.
{"formula": "Ba4SbAsCl2", "space_group": "P2/m", "property": "orbital make-up of the electronic states", "method": {"name": "r²SCAN+rVV10, with Löwdin's projections of the states", "program": "our DFT code", "known_error": "In our tests on 61 crystals, our DFT code and VASP agreed within 0.05 eV on a centre and 1 point on a share nine times in ten, but another choice of orbitals often changes a share by 10 to 60% of itself, and typically moves a centre by 0.1 eV, or by 0.3 for an early metal's d and 0.7 for a metal's p."}, "notes": ["Our DFT code projects the states on free atoms' orbitals, made orthogonal by Löwdin's method, and our own script averages over energy, so counts and shares are approximate.", "A shell's centre is the mean energy of the middle 80% of its filled states, over all its element's atoms, and its marks are the means around their 10% and 90% points. Its count includes its share of the bonds, so a formally empty shell has one too.", "Energies are from the valence-band top, and states are counted down to −17 eV. A shell may have gaps between its marks, so its centre is a mean and needn't be a level. Weight in a distant band can pull a mark far out, and the centre too.", "The shares of the highest filled and the lowest empty state are means over any states that are degenerate with them. Those within 0.3 eV can differ, since a flatter band nearby can outweigh that state.", "The rest of the states lies in shells that aren't named, such as most elements' outer s, or in no orbital, as between the atoms. Most metals' empty p shells aren't projected on, so their neighbours' counts and shares take in part of that weight.", "The empty d shell of Ba is projected on for the shares, and not for the counts.", "The d shell of Ba is wide enough to take in part of the neighbours' states, so its weight in the filled states can be too high.", "These states are calculated without spin–orbit coupling, which would split Ba 5p and Sb 5p.", "The remaining notes are on the crystal's structure and ground state.", "Without spin–orbit coupling, a narrow gap in r²SCAN+rVV10 of a compound of Sb, Te, Hg or Tl can be too wide as well as too narrow."], "structure": {"cell": {"a": 7.88, "b": 4.846, "c": 8.414, "beta": 110.88}, "sites": [["Ba", "2m", 0.2384, 0, 0.738], ["Ba", "2n", 0.242, 0.5, 0.2573], ["Sb", "1a", 0, 0, 0], ["As", "1f", 0, 0.5, 0.5], ["Cl", "1e", 0.5, 0.5, 0], ["Cl", "1g", 0.5, 0, 0.5]], "relaxed_in": "r²SCAN+rVV10", "starting_structure": "a calculated one from the Alexandria database"}, "values": {"filled_shells": {"Ba 5p": {"electrons_per_atom": 6.0, "centre_eV": -13.26, "lower_mark_eV": -13.5, "upper_mark_eV": -13.1}, "Sb 5s": {"electrons_per_atom": 1.8, "centre_eV": -7.36, "lower_mark_eV": -8.1, "upper_mark_eV": -7.3}, "Sb 5p": {"electrons_per_atom": 5.0, "centre_eV": -0.54, "lower_mark_eV": -1.3, "upper_mark_eV": -0.2}, "As 4s": {"electrons_per_atom": 1.8, "centre_eV": -8.57, "lower_mark_eV": -9.6, "upper_mark_eV": -8.5}, "As 4p": {"electrons_per_atom": 5.0, "centre_eV": -0.62, "lower_mark_eV": -1.1, "upper_mark_eV": -0.3}, "Cl 3p": {"electrons_per_atom": 5.8, "centre_eV": -4.85, "lower_mark_eV": -5.2, "upper_mark_eV": -4.5}}, "shares_within_0.3_eV_of_the_valence_band_top_percent": {"Sb 5p": 44, "Ba 5d": 30, "As 4p": 23, "Cl 3p": 1, "the rest": 3}, "shares_within_0.3_eV_of_the_conduction_band_bottom_percent": {"Ba 5d": 94, "Sb 5p": 1, "As 4p": 1, "Cl 3p": 1, "the rest": 3}, "shares_of_the_highest_filled_state_percent": {"Sb 5p": 69, "Ba 5d": 26, "Cl 3p": 3, "the rest": 2}, "shares_of_the_lowest_empty_state_percent": {"Ba 5d": 97, "the rest": 3}}, "ground_state": {"method": "r²SCAN+rVV10", "program": "our DFT code", "energy_above_hull_meV_per_atom": 47, "magnetic_order": "none"}, "notes_on_the_results": {"notes": ["The highest energy at which Ba 5p holds most of the states is −13.07 eV, and the next band begins 4.45 eV above that."]}, "run_times": {"this_property": ["Our DFT code, r²SCAN+rVV10 single point with density of states, 2 runs (8 atoms, 80 k-points, 672-point k-mesh for the density of states): 32 to 40 s each on 16 vCPUs (Intel Xeon).", "Of these, the runs added for the analysis of the shells (methods run: r²SCAN+rVV10) used 8.5 vCPU-minutes.", "Of these, the runs added for the analysis of the band edges (methods run: r²SCAN+rVV10) used 11 vCPU-minutes.", "A calculation may also rest on runs that weren't added for it."]}}